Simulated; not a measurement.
{"formula": "V3Cr2Fe", "space_group": "P4/mmm", "property": "electric field gradients and quadrupole couplings", "method": {"name": "r²SCAN", "program": "dft", "known_error": "In our tests on 74 crystals, none a known magnet or with a U, 83 quadrupole couplings lay typically 10% from the measured ones, but small ones can be far off, and in four salts with nearly degenerate d orbitals Fe's Mössbauer splittings were mostly 1.6 to 3 times too large."}, "notes": ["The gradients are for atoms at rest. Vzz is the tensor's principal value of largest size. A coupling is the size of eQVzz/h, for the isotope's tabulated quadrupole moment Q (Stone, IAEA, INDC(NDS)-0833, 2021). A site's number counts its element's sites in the structure's order.", "The gradients are those of the magnetic state, whose order, uneven filling of the orbitals or slight distortion can give a site a gradient or an asymmetry that the structure's symmetry forbids. Where it makes a site's atoms differ, the largest is given. An NQR line leaves out the hyperfine field of that order, which would split it.", "The remaining notes are on the crystal's structure and ground state.", "r²SCAN can give a metal moments that are too large, or that the real one lacks, and can choose the wrong order."], "caution": "Some of these results are doubtful; see the notes after them.", "structure": {"cell": {"a": 2.948, "c": 8.744}, "sites": [["V", "1a", 0, 0, 0], ["V", "2g", 0, 0, 0.3338], ["Cr", "2h", 0.5, 0.5, 0.1693], ["Fe", "1d", 0.5, 0.5, 0.5]], "relaxed_in": "r²SCAN", "starting_structure": "a calculated one from the Alexandria database"}, "values": {"sites": {"V1": {"Vzz_1e21_V_per_m2": -0.29, "asymmetry": 0.0, "Vzz_axis": "along c", "isotope": "51V", "quadrupole_coupling_size_MHz": 0.359, "highest_NQR_line_MHz": 0.077}, "V2": {"Vzz_1e21_V_per_m2": 0.73, "asymmetry": 0.0, "Vzz_axis": "along c", "isotope": "51V", "quadrupole_coupling_size_MHz": 0.913, "highest_NQR_line_MHz": 0.196}, "Cr": {"Vzz_1e21_V_per_m2": 1.12, "asymmetry": 0.0, "isotope": "53Cr", "quadrupole_coupling_size_MHz": 4.08, "highest_NQR_line_MHz": 2.04}, "Fe": {"Vzz_1e21_V_per_m2": -2.77, "asymmetry": 0.0}}}, "ground_state": {"method": "r²SCAN", "program": "dft", "energy_above_hull_meV_per_atom": 0, "magnetic_order": "ferrimagnetic"}, "notes_on_the_results": {"notes": ["At V1, a coarser mesh of k-points changes the gradient by 8%.", "By Löwdin's projections, V1's d orbitals hold 3.92 electrons, and dxy + dx²−y² − (dxz + dyz)/2 − dz² is +0.02, with z along the axis of Vzz; V2's d orbitals hold 3.93 electrons, and dxy + dx²−y² − (dxz + dyz)/2 − dz² is +0.01, with z along the axis of Vzz. These counts move charge from anions to cations, so they compare only between sites with like neighbours, and to about 0.03 electron. A positive imbalance makes Vzz more positive, but uneven p orbitals, which aren't counted, often outweigh it.", "At Cr and Fe, a coarser mesh of k-points may change the gradient by up to a quarter, or by 0.04 × 10²¹ V/m² where it is small."]}, "run_times": {"this_property": ["r²SCAN single point with electric field gradients (6 atoms, 5,292 k-points, spin-polarised): 47 s on 16 vCPUs (AMD EPYC).", "r²SCAN single point with electric field gradients (6 atoms, 2,250 k-points, spin-polarised): 96 s on 4 vCPUs (AMD EPYC).", "r²SCAN single point (6 atoms, 1,152 k-points, spin-polarised): 57 s on 4 vCPUs (AMD EPYC).", "Together these used 23 vCPU-minutes."]}}